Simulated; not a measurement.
{"formula": "Ca6In2NSe", "space_group": "Fm-3m", "property": "orbital make-up of the electronic states", "method": {"name": "r²SCAN+rVV10, with Löwdin's projections of the states", "program": "our DFT code", "known_error": "In our tests on 61 crystals, our DFT code and VASP agreed within 0.05 eV on a centre and 1 point on a share nine times in ten, but another choice of orbitals often changes a share by 10 to 60% of itself, and typically moves a centre by 0.1 eV, or by 0.3 for an early metal's d and 0.7 for a metal's p."}, "notes": ["Our DFT code projects the states on free atoms' orbitals, made orthogonal by Löwdin's method, and our own script averages over energy, so counts and shares are approximate.", "A shell's centre is the mean energy of the middle 80% of its filled states, over all its element's atoms, and its marks are the means around their 10% and 90% points. Its count includes its share of the bonds, so a formally empty shell has one too.", "What a shell has below the lowest energy that is counted, as in the 2s bands of N, O and F, is left out, so its count can be short.", "Energies are from the valence-band top, and states are counted down to −12 eV, or −17 for In 5s. A shell may have gaps between its marks, so its centre is a mean and needn't be a level. Weight in a distant band can pull a mark far out, and the centre too.", "The shares of the highest filled and the lowest empty state are means over any states that are degenerate with them. Those within 0.3 eV can differ, since a flatter band nearby can outweigh that state.", "The rest of the states lies in shells that aren't named, such as most elements' outer s, or in no orbital, as between the atoms. Most metals' empty p shells aren't projected on, so their neighbours' counts and shares take in part of that weight.", "The empty d shell of Ca is projected on for the shares, and not for the counts.", "The d shell of Ca is wide enough to take in part of the neighbours' states, so its weight in the filled states can be too high.", "These states are calculated without spin–orbit coupling, which would split In 5p and Se 4p.", "The remaining notes are on the crystal's structure and ground state.", "r²SCAN+rVV10 can choose the wrong magnetic order, or give one to a crystal that really has none."], "caution": "The crystal's structure or ground state is in some doubt; see the notes after the results.", "structure": {"cell": {"a": 10.367}, "sites": [["Ca", "24e", 0.2307, 0, 0], ["In", "8c", 0.25, 0.25, 0.25], ["N", "4a", 0, 0, 0], ["Se", "4b", 0.5, 0.5, 0.5]], "relaxed_in": "r²SCAN+rVV10", "starting_structure": "a calculated one from the Alexandria database"}, "values": {"filled_shells": {"In 5s": {"electrons_per_atom": 1.7, "centre_eV": -4.79, "lower_mark_eV": -5.5, "upper_mark_eV": -3.2}, "In 5p": {"electrons_per_atom": 3.3, "centre_eV": -0.68, "lower_mark_eV": -1.9, "upper_mark_eV": -0.2}, "N 2p": {"electrons_per_atom": 4.9, "centre_eV": -2.45, "lower_mark_eV": -2.9, "upper_mark_eV": -1.8}, "Se 4p": {"electrons_per_atom": 5.4, "centre_eV": -3.77, "lower_mark_eV": -4.3, "upper_mark_eV": -2.3}}, "shares_within_0.3_eV_of_the_valence_band_top_percent": {"In 5p": 53, "Ca 3d": 36, "Se 4p": 2, "N 2p": 2, "In 5s": 1, "the rest": 7}, "shares_within_0.3_eV_of_the_conduction_band_bottom_percent": {"In 5p": 48, "Ca 3d": 45, "In 5s": 1, "Se 4p": 1, "the rest": 5}, "shares_of_the_highest_filled_state_percent": {"In 5p": 58, "Ca 3d": 21, "In 5s": 10, "Se 4p": 1, "the rest": 10}, "shares_of_the_lowest_empty_state_percent": {"In 5p": 49, "Ca 3d": 30, "In 5s": 9, "the rest": 12}}, "ground_state": {"method": "r²SCAN+rVV10", "program": "our DFT code", "energy_above_hull_meV_per_atom": 86, "magnetic_order": "antiferromagnetic"}, "notes_on_the_results": {"notes": ["The remaining notes are on the crystal's structure and ground state.", "In its magnetic order, a distortion strains the crystal by up to 0.4% and shifts atoms by up to 0.01 Å, which is averaged out in the structure that is given.", "In r²SCAN+rVV10, a gap as narrow as this crystal's is often half the real one, or less."]}, "run_times": {"this_property": ["Our DFT code, r²SCAN+rVV10 single point with density of states, 2 runs (20 atoms, 5×5×5 k-mesh, 9×9×9 k-mesh for the density of states, spin-polarised): 77 to 89 s each on 16 vCPUs (AMD EPYC).", "Of these, the runs added for the analysis of the shells (methods run: r²SCAN+rVV10) used 21 vCPU-minutes.", "Of these, the runs added for the analysis of the band edges (methods run: r²SCAN+rVV10) used 24 vCPU-minutes.", "A calculation may also rest on runs that weren't added for it."]}}